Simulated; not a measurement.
{"formula": "SiS2", "space_group": "P2_1/c", "property": "point defect", "of": {"defect": "Cl on S's site", "site": ["S", "4e", 0.2521, 0.1412, 0.4903]}, "method": {"name": "r²SCAN+rVV10 supercell at one k-point, searched from several starting structures in PBEsol, corrected for its size, and set against HSE06's band edges", "program": "VASP 6.6.1, with our DFT code for the band edges and the permittivity, and pydefect 0.10.1 for the correction", "known_error": "Twenty donors' levels were 0.15 eV from measured ones on average, but the seven deeper than 0.1 eV were 0.4 off and the worst 1.4; formation energies were 0.5 eV off for Schottky and Frenkel pairs, nearly all in halides, and a like calculation of neutral oxygen vacancies was 0.8 eV off."}, "notes": ["Charges from +1 to −1 were calculated, in a supercell of 48 atoms whose images lie 10.8 Å apart. There, at one mean-value k-point, away from Γ, VASP relaxed eleven defect structures with PBEsol, and then, with r²SCAN+rVV10, the best at each charge that the defect held. A relaxation stops, often at its first step in the second functional, once it is predicted to gain under 4 meV more in the first or 8 meV in the second, and that gain is counted. One that runs out of steps may have up to 50 meV left. The size correction (after Kumagai and Oba) uses a static permittivity of 4.1 to 6.7 by axis. Of two sites it is on the one that is lowest at a charge of +1, by 0.07 eV in PBEsol. Its other charges were started only there, and on another site its levels may differ.", "The remaining notes are on the crystal's structure and ground state.", "The gap in r²SCAN+rVV10 is typically 20 to 30% too narrow, by our tests."], "caution": "Some of these results are doubtful; see the notes after them.", "structure": {"cell": {"a": 6.192, "b": 7.814, "c": 5.843, "beta": 103.78}, "sites": [["Si", "4e", 0.1223, 0.1352, 0.1171], ["S", "4e", 0.2286, 0.6065, 0.5115], ["S", "4e", 0.2521, 0.1412, 0.4903]], "relaxed_in": "r²SCAN+rVV10", "starting_structure": "a calculated one from the Materials Project"}, "values": {"host_band_gap_eV": 4.08, "stable_charges": [1, -1], "further_charges_may_be_stable": true, "transition_levels": [{"charges": "+1/-1", "above_valence_band_eV": 2.55, "below_conduction_band_eV": 1.53}], "formation_energy_with_fermi_level_at_valence_band_top_eV": {"+1": -0.72, "0": 1.88, "-1": 4.38}, "formation_energy_with_fermi_level_in_mid_gap_eV": 1.32, "growth_for_these_energies": {"favours_the_defect": "most", "chemical_potentials_from_elements_at_0_K_eV": {"Cl": -1.88, "S": -1.13}, "in_equilibrium_with": ["elemental Si", "solid SiCl₄ from the Materials Project"]}, "capture_of_a_carrier": {"charge_before": -1, "captures": "hole", "zero_phonon_line_eV": 2.5, "relaxation_energy_eV": 1.05, "mean_phonon_energy_meV": 34, "huang_rhys_factor": null, "classical_barrier_to_nonradiative_capture_eV": 0.5, "emission_peak_if_radiative_eV": 1.45, "emission_width_at_300_K_eV": 0.59}}, "ground_state": {"method": "r²SCAN+rVV10", "program": "our DFT code", "energy_above_hull_meV_per_atom": 0, "magnetic_order": "none"}, "notes_on_the_results": {"notes": ["Aligned by the mean electrostatic potential, HSE06's valence-band top lies 0.45 eV below r²SCAN+rVV10's, and its conduction-band bottom 0.25 eV above r²SCAN+rVV10's, whose gap is 3.38 eV with the supercell's settings. Unless it is said below, a deep level stays put while those edges move, so its depth changes by that edge's shift.", "The level (+1/−1) takes more than one electron at once, but there the charge 0 lies 0.05 eV higher, so near that a negative U isn't shown.", "At a charge of +1, it has 2 Si at 2.25 Å, where S had 2 Si at 2.13 Å. At a charge of −1, it has 1 Si at 2.04 Å, where S had 2 Si at 2.13 Å (of which 1 Si is now 3.83 Å away), and one Si atom has moved 1.6 Å away from the defect's site.", "At a charge of −1 the defect can capture a hole from the valence-band top, which frees 2.50 eV. The atoms then move, by 10.4 amu^½ Å in mass-weighted distance, and give 1.05 eV to phonons, so the emission peaks at 1.45 eV. Of that relaxation, 0.05 eV is the correction for the cell's size, mostly for the ions' polarisation beyond it. The motion and its forces are only those within the cell. By the forces that set off that motion, the phonons' mean energy is 34 meV, and so the Huang–Rhys factor is 31. That makes the band 0.45 eV wide at half its height in the cold, and 0.59 eV at 300 K. The two states' parabolas cross 0.50 eV up, which is the classical barrier to capture without light. Any error in HSE06's gap passes into these energies. This capture is at the level (0/−1), 2.50 eV above the valence-band top and 1.58 eV below the conduction-band bottom. That isn't among the levels above, since the state at a charge of 0 misses being stable by 0.05 eV where it comes nearest. In that state, with one unpaired electron and 49% of the atoms' spin on one Si, it has 1 Si at 2.05 Å, where S had 2 Si at 2.13 Å (of which 1 Si is now 2.96 Å away), and lies 0.6 Å off the site. Stiff modes rule the phonons' mean energy, and far softer ones the atoms' motion, so that Huang–Rhys factor can't be trusted. In our tests in GaN, this method's emission peaks were 0.15 to 0.9 eV too low.", "Cl₂ is taken as no richer than at 1000 K and 1 bar, and all else is at 0 K. With the Fermi level less than 0.72 eV above the valence-band top its energy is below zero, so it would form until it had pushed the Fermi level back.", "Only the nearest neighbours are listed, so longer bonds may be left out. HSE06 often makes so wide a gap too narrow, by a few tenths of an eV or, in the widest, by over 2 eV, so levels may lie further from one edge or both than is given, and one just inside the true gap may be missed. The edges' error also passes into the formation energies of charged states, and of those with a shallow or localised carrier."]}, "run_times": {"this_property": ["Our DFT code, r²SCAN single point, 2 runs (12 atoms): 7 s (36 k-points) and 8 s (150 k-points) on 4 vCPUs.", "Our DFT code, r²SCAN single point with band energies, 3 runs (12 atoms): from 8 s (36 k-points, bands at 20 k-points) to 20 s (36 k-points, bands at 109 k-points) on 4 vCPUs (Intel Xeon), summing to 38 s.", "Our DFT code, HSE06 single point with band energies (12 atoms, 20 k-points, bands at 5 k-points): 48 s on 16 vCPUs (AMD EPYC).", "Our DFT code, r²SCAN DFPT Γ-point phonons, permittivity and Born charges with their ground state (12 atoms, 36 k-points, further k-points of its own for the field's response): 50 s on 4 vCPUs (Intel Xeon 6975P-C).", "pydefect, finite-size charge corrections, 11 runs: 1 to 2 s each on 4 vCPUs, summing to 20 s.", "Its runs, timed or not, include those on the perfect crystal, and any on an element, but not those behind its hull of competing phases."]}}